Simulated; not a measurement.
{"formula": "Cd3PCl3", "space_group": "P-3m1", "property": "relaxed structure and formation energy", "method": {"name": "r²SCAN+rVV10", "program": "dft", "known_error": "On compounds with a large volume per atom in our tests, it missed measured formation enthalpies by 0.06 eV per atom and volumes by 1.7% on average. Its competing phases and elements may have used any of our builds. Put on one zero, their energies agreed within 0.13 meV per atom in nine of ten, but about one magnetic run in fifty ended in another state."}, "notes": ["A learned potential took the relaxation's first steps, and DFT finished it. No distortion of lower symmetry was looked for, except any that an order of spins or orbitals brings, so the crystal may be unstable against one.", "The hull is built from a list of measured and predicted phases of these elements, in the same method. Most of those were relaxed by a learned potential and then loosely by DFT, which in a few left the potential's cell as it was.", "A label such as Cd1 counts that element's sites, in the structure's order.", "The formation energy is relative to hcp Cd, black P (measured enthalpies usually start from red P or else from white P, which lies higher) and Cl₂ molecules.", "The gap in r²SCAN+rVV10 is typically 20 to 30% too narrow, by our tests."], "caution": "Some of these results are doubtful; see the notes after them.", "structure": {"cell": {"a": 7.633, "c": 7.101}, "sites": [["Cd", "1a", 0, 0, 0], ["Cd", "2d", "1/3", "2/3", 0.0073], ["Cd", "3f", 0.5, 0, 0.5], ["P", "2d", "1/3", "2/3", 0.3519], ["Cl", "6i", 0.1695, 0.8305, 0.8026]], "relaxed_in": "r²SCAN+rVV10", "before_relaxation": {"source": "a calculated one from the Materials Project", "space_group": "P-3m1", "cell": {"a": 7.694, "c": 7.169}, "sites": [["Cd", "1a", 0, 0, 0], ["Cd", "2d", "1/3", "2/3", 0.0113], ["Cd", "3f", 0.5, 0, 0.5], ["P", "2d", "1/3", "2/3", 0.3545], ["Cl", "6i", 0.1703, 0.8297, 0.8057]]}}, "values": {"formation_energy_eV_per_atom": -0.972, "energy_above_hull_meV_per_atom": 4, "cohesive_energy_eV_per_atom": 2.61, "band_gap_eV": 2.36, "gap_is_direct": false, "least_direct_gap_eV": 2.42, "density_g_per_cm3": 4.4, "volume_Å3_per_atom": 25.59, "magnetic_order": "none", "dimensions_of_bonding": 3, "is_polar": false, "nearest_neighbours_Å": {"Cd–P": 2.44, "Cd–Cl": 2.61}, "neighbours": {"Cd1": "6 Cl at 2.64 Å [CdCl₆ octahedron, angles 86 to 94°]", "Cd2": "1 P at 2.45 Å and 3 Cl at 2.61 Å [CdPCl₃, with angles of 92 and 124°]", "Cd3": "2 P at 2.44 Å (180° apart) and 4 Cl at 3.06 Å", "P": "4 Cd (3 at 2.44 and 1 at 2.45 Å)", "Cl": "4 Cd (1 at 2.61, 1 at 2.64 and 2 at 3.06 Å, the nearest two 114° apart)"}, "shortest_distances_of_other_pairs_Å": {"Cd–Cd": 3.82}, "lowest_mixture_of_other_formulas": [{"formula": "Cd4P2Cl3", "space_group": "Pa-3", "share_of_atoms": 0.643, "formation_energy_eV_per_atom": -0.803, "structure_is_from": "the Materials Project"}, {"formula": "CdCl2", "space_group": "R-3m", "share_of_atoms": 0.321, "formation_energy_eV_per_atom": -1.429, "structure_is_from": "the Materials Project"}, {"formula": "Cd", "share_of_atoms": 0.036}], "energy_above_that_mixture_meV_per_atom": 4}, "measured": ["Measured at an unlisted temperature: a = 7.633 Å and c = 7.133 Å (Revue de Chimie Minerale 18, 43, 1981; COD 1001626). The relaxed volume is 0.5% smaller. Only the cell is compared, since that entry's coordinates are uncertain.", "Measured on Cd3PCl3 (trigonal, P-3): density 4.4 g/cm³ (powder, measured density).", "Measured on Cd3PCl3 (phase not stated): optical gap 2.7 eV (UV-visible absorption).", "Measured: volume 25.71 Å³/atom (diffraction)."], "notes_on_the_results": {"notes": ["Through its 6 Cl, Cd1 shares corners with 18 Cd (Cd–Cl–Cd 114 to 132°). Through its 1 P and 3 Cl, Cd2 shares edges with 3 Cd, and corners with 6 Cd (Cd–P/Cl–Cd 114 to 116°). Through its 2 P and 4 Cl, Cd3 shares edges with 6 Cd, and corners with 6 Cd (Cd–P/Cl–Cd 116 to 132°).", "Another structure of this formula, one built by analogy with a form of Cd₃AsCl₃, in space group Pnma, lies 3 meV per atom above the crystal, which counts as a tie, and has nearly the same volume.", "The relaxed crystal is itself among the listed phases, one from the Materials Project, and the Materials Project or the COD lists a sample in its space group.", "No moments survive from a start with parallel spins.", "The band gap is indirect, from a point near k = (0.44, 0, 0.36) to Γ. The least direct gap lies at Γ. Here k is in the reciprocal axes of the conventional cell."]}, "run_times": {"relaxation_and_ground_state": ["The learned potential PET-MAD, first guess at the structure, which DFT may not use (14 atoms): 13 s on 4 vCPUs (AMD EPYC).", "r²SCAN+rVV10 single point, 2 runs (14 atoms): 16 s (36 k-points, spin-polarised) and 17 s (150 k-points) on 4 vCPUs (AMD EPYC).", "r²SCAN+rVV10 relaxation (14 atoms, 36 k-points, 5 steps): 7 s on 16 vCPUs (AMD EPYC).", "r²SCAN+rVV10 single point with band energies (14 atoms, 36 k-points, bands at 40 k-points): 6 s on 16 vCPUs (AMD EPYC).", "r²SCAN+rVV10 single point with band energies (14 atoms, 36 k-points, bands at 14 k-points): 12 s on 4 vCPUs (AMD EPYC).", "Together these used 7.3 vCPU-minutes."]}}